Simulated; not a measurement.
{"film": "amorphous In–Zn oxide (In:Zn = 1:5)", "defect": "one added F", "series": "Added F atoms in amorphous In–Zn oxide (In:Zn = 1:5), from site to site", "method": "Plane-wave PAW DFT in our DFT code, at the one k-point (¼, ¼, ¼) and at the film's own fixed lattice. r²SCAN found the structures, with the middle of a smooth cutoff at 330 eV in the searches and then at 540 eV. HSE06, DD-PBE0 and HISS are single points at those structures, at 510 eV. DD-PBE0 has 1/ε∞ = 0.253 of exact exchange, by the film's calculated ε∞, and HISS is a double range-separated hybrid. An even number of electrons was relaxed without spin, and then tested for a lower magnetic state in r²SCAN, but not in the hybrids. \"HSE06, relaxed\" is no single point, but has each structure converged again in HSE06. At each charge DFT relaxed starting structures about the site. Where a first round of those gave a form of the wanted sort, with an even number of electrons, a learned potential proposed more. The lowest form of that sort was taken, which needn't be the lowest in the cell. Where hops were searched, it then settled, step by step, into any lower minimum that it reaches with its charge kept, either over less than 0.2 eV or, if that minimum is no hop away, by a way no higher than its lowest hop. The film wasn't annealed about it. Only the ion F⁻ was searched, between the film's atoms or in the place of an O that it pushes out. The first starts lay within about 3.5 Å of the chosen O, and were followed wherever they relaxed to. A formation energy has the Fermi level at the same method's conduction edge, counts F from ½F₂ at rest, and has Kumagai and Oba's correction for a charge's images. The edges are from a 2×2×2 mesh through Γ. Electrons that spread over more than a quarter of the atoms are the band's, and give no value. Atoms' charges and spins, lengths and harmonic wavenumbers are r²SCAN's, the last with all but the defect's own atoms held. A free energy adds the ideal gases, those atoms' modes and an O₂'s spin states, less the chosen O's three modes for each O of the film that those atoms include or replace, and no other change in the film's vibrations or edges. To see whether the glass itself had relaxed, each of r²SCAN's forms was undone and relaxed, which can miss a gain. A form one hop away wasn't, and may include one. It's the end of a hop that was recorded, and others may end lower. In, Ga and Zn count as bonded to O, F or N within 2.65, 2.35 and 2.5 Å, and to Cl within 0.35 more. Two anions are bonded within 2.1 Å, or 2.3 with Cl. A metal's count of O leaves out an added O₂. Its bond to O is broken or made if it passes that length by 0.15 Å on both sides. Coordinates are in Å from the middle of the defect's anions, or from the O that has most of a lone hole, as are a form's distances to the chosen site and to other forms. The film's change leaves out any atom that is added or taken out, with its bonds.", "film's_making": "The film is modelled by 6 cubic, periodic and stoichiometric cells of 150 atoms, with no surface and no hydrogen of their own. A learned potential cooled each from a melt, at 30 K/ps from 1,900 to 700 K, at no pressure. Most compositions were cooled more slowly, but those like this one then tend to crystallise. 2 more of this film's cells were dropped for beginning to crystallise. r²SCAN relaxed the cells to zero pressure, though a cube keeps a shear stress of about 1 GPa, and aged them: it put a vacancy (neutral, and +2) or a proton at each O, or a hydride beside each metal atom, relaxed, undid that and relaxed again, and kept any form that was over 0.04 eV lower with no O–O or metal–metal bond. A wider search can still find lower ones. A sputtered or ALD film isn't made so, and its structure may differ.", "known_errors": "At 30 sites of ten such defects in three compositions, r²SCAN's search was repeated with up to twice the starts and other random shakes. Of their 55 forms, 51 kept their energy within 0.05 eV. The other four differed by 0.3 to 0.5 eV (20 to 35% of r²SCAN's mean gap), two each way, so a search can miss a lower form. In cells four times as large, relaxed again in r²SCAN at the lower cutoff and with no new search, 55 formation energies moved by 0.13 eV, and 39 levels by 0.12 (root mean squares; both about 9% of that gap). Those of charged added O, of two holes and of two trapped electrons moved by up to 0.5. At the same structures, 16 r²SCAN levels differed in VASP by 0.04 eV, and 47 formation energies by 0.08 (root mean squares; 3 and 6% of that gap).", "lab_check": "No energy or level of this defect in an amorphous film was compared with a measurement, so those and their trends with composition are unchecked. In crystals, the enthalpies of making ZnF₂ and GaF₃ from their metals' oxides and F₂, with O₂ given off, were compared with measured ones, at 298 K and with r²SCAN's harmonic modes. HSE06's were 2.5% off (0.05 eV for each F; a root mean square), within our bar of 0.2 eV, r²SCAN's and DD-PBE0's 3%, and HISS's 6%. HSE06's gap of amorphous InGaZnO₄ is 21% under measured ones, and DD-PBE0's and HISS's are 8 to 9% over.", "cell": {"atoms": "In12 Zn60 O78", "side_Å": 12.24, "film's_density_g/cm³": 5.92}, "site": "cell 2, site 143, an O that was chosen at random, apart from its cell's others", "cell's_gap_eV": {"r²SCAN": 0.86, "HSE06": 1.95, "DD-PBE0": 2.67, "HISS": 2.81, "HSE06, relaxed": 1.99}, "calculated_static_permittivity_in_the_correction": 12.1, "charges": [{"charge": "−1", "starting_structures": "45", "it_is": "a fluoride ion", "its_anions": [{"atom": "F", "its_metals_(and_how_many_O_each_has)": "Zn at 2.03 Å (3 O), Zn at 2.13 Å (4 O), Zn at 2.46 Å (4 O), Zn at 2.47 Å (4 O), In at 2.63 Å (6 O)", "Bader_charge_e": -0.81}], "from_the_chosen_site_Å": 4.49, "film's_change": {"furthest_move": "O by 1.24 Å", "move_over_0.5_Å": "2 O and 1 Zn", "bonds_broken": "2 Zn–O", "bonds_made": "2 Zn–O"}, "atoms_within_3.5_Å_xyz": "F 0.00 0.00 0.00; Zn -1.91 0.66 -0.19; Zn 1.37 -1.02 1.27; Zn -0.29 -0.95 -2.25; Zn 1.86 0.72 -1.46; O 2.39 0.60 0.48; In 0.89 2.38 0.70; O -1.50 0.72 -2.15; O -1.20 2.44 0.16; O -0.23 -1.43 2.44; O -1.30 -2.30 -1.37; O 1.61 -0.94 -2.38; O 1.44 -2.68 0.13; O -2.94 -0.75 0.51; O 1.14 2.53 -1.55; O 0.54 1.87 2.79; Zn -0.91 2.63 -1.99; Zn -0.32 -3.42 -0.11", "its_own_atoms'_wavenumbers_cm⁻¹": [397, 211, 168], "formation_energy_eV": {"r²SCAN": -2.65, "HSE06": -2.59, "DD-PBE0": -2.92, "HISS": -3.12, "HSE06, relaxed": -2.6}, "of_which_the_images'_correction_in_r²SCAN_eV": 0.12, "to_add_for_a_free_energy_eV": {"against": "1 bar of F₂", "100 °C": 0.31}}], "notes": ["At charge −1, the film doesn't go back once the defect is undone, but in r²SCAN stays 0.12 eV over where it began."], "note_on_the_runs": "A run of rough relaxations has up to four, with the time of all and the steps of the longest.", "run_times": ["rough r²SCAN relaxations of a search, in our DFT code, 14 runs (150 to 151 atoms): 64 to 784 s each on 4 vCPUs (AMD EPYC, Intel Xeon).", "relaxations with a learned potential, and not DFT (151 atoms): 6 s on one shared H100.", "r²SCAN relaxation and single point, in our DFT code, 3 runs (150 to 151 atoms): 108 to 256 s each on 8 vCPUs (AMD EPYC, Intel Xeon).", "single points in HSE06, DD-PBE0, HISS, with the search for lower states, in our DFT code, 2 runs (150 to 151 atoms): 41 to 47 s each on one H100.", "HSE06 relaxation and single point, in our DFT code, 2 runs (150 to 151 atoms): 20 to 25 s each on one H100.", "r²SCAN force constants by finite differences, in our DFT code, 2 runs (150 to 151 atoms): 169 to 258 s each on 8 vCPUs (AMD EPYC, Intel Xeon).", "the molecule F₂ in each method, with its modes, in our DFT code (2 atoms): 143 s on 8 vCPUs (AMD EPYC).", "single points in r²SCAN, HSE06, DD-PBE0, HISS, with the search for lower states, in our DFT code (150 atoms): 101 s on one H100.", "single points in HSE06, with the search for lower states, in our DFT code (150 atoms): 36 s on one H100."]}